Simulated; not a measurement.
{"formula": "RbBaCuCl4", "space_group": "P2_1/m", "property": "refractive index and optical absorption", "method": {"name": "r²SCAN+rVV10 by independent particles, moved to HSE06's gap, without excitons, local fields, phonons or spin–orbit coupling", "program": "dft", "known_error": "In our tests on 54 crystals with direct gaps over 1.2 eV, it missed the refractive index measured below the gap by 3% on average, while Abbe numbers were about a quarter too high, and absorption near the edge was often only half the measured."}, "notes": ["The onsets rest on HSE06's gap, which is too narrow in such halides, and leave out excitons, which lower a real edge and so take back part of that error. In our tests on five, that gap lay from 1.5 eV under the measured edge of absorption to 0.3 above it.", "The remaining notes are on the crystal's structure and ground state.", "r²SCAN binds monovalent Cu in halides too weakly against divalent Cu and the metal, by 0.3 to 0.5 eV for each Cu atom in our tests against measurement. So it makes the real CuCl, CuBr and CuI unstable, and halides with less Cu too stable.", "r²SCAN+rVV10 puts Cu's and Ag's filled d levels too high, so such a compound's gap is typically 1 to 2 eV too narrow, and can close."], "structure": {"cell": {"a": 6.705, "b": 6.836, "c": 9.022, "beta": 109.51}, "sites": [["Rb", "2e", 0.2368, 0.25, 0.4337], ["Ba", "2e", 0.2663, 0.25, 0.946], ["Cu", "2e", 0.72, 0.25, 0.8034], ["Cl", "2e", 0.8926, 0.25, 0.0725], ["Cl", "2e", 0.9003, 0.25, 0.6333], ["Cl", "4f", 0.4797, 0.5071, 0.7587]], "relaxed_in": "r²SCAN+rVV10", "starting_structure": "a calculated one from the Alexandria database"}, "values": {"refractive_index_at_long_wavelengths": 1.73, "electronic_permittivity": 2.99, "refractive_index_at_589_nm": 1.75, "refractive_index_at_589_nm_by_polarisation": {"along b": 1.73, "at 36° from c": 1.76, "at 16° from a": 1.77}, "birefringence_at_long_wavelengths": 0.04, "birefringence_at_589_nm": 0.045, "abbe_number": 41, "onset_of_direct_absorption_at_1_per_μm_eV": 4.69, "onset_above_band_gap_eV": 0.31, "onset_of_direct_absorption_at_10_per_μm_eV": 5.56, "direct_absorption_at_589_nm_per_μm": 0, "efficiency_of_an_ideal_solar_cell_0.5_μm_thick_by_direct_absorption_percent": 0.0}, "ground_state": {"method": "r²SCAN+rVV10", "program": "dft", "energy_above_hull_meV_per_atom": 29, "magnetic_order": "none"}, "notes_on_the_results": {"notes": ["Every transition is moved up by 1.30 eV, which makes the least direct gap 4.43 eV, as in HSE06. The band gap in HSE06 is 4.38 eV, and without phonons nothing is absorbed between the two.", "The transition across r²SCAN+rVV10's least direct gap, at Γ, is weak: its Kane energy 2|p|²/m is 0.14 eV, as a mean over polarisations. That is summed over the 2 transitions within about 0.03 eV of the lowest. The first transition at that point whose mean Kane energy is 1 eV or more lies 2.99 eV higher.", "Some polarisation reaches 1 per μm at 4.64 eV, and at 4.85 eV all of them do, a spread of 0.21 eV. The first polarisation lies along b and the last at 32° from a, 90° apart.", "Up to 11 eV, the mean ε₂, smoothed by 0.1 eV, has peaks of 1.1 at 6.2 eV and 4.8 at 10.1 eV."]}, "run_times": {"this_property": ["HSE06 single point with band energies (14 atoms, 18 k-points, bands at 6 k-points): 36 s on 16 vCPUs (Intel Xeon).", "r²SCAN+rVV10 single point with independent-particle optics (14 atoms, 54 k-points, 146 bands, k·p interpolation between the k-points): 2.0 min on 4 vCPUs (Intel Xeon).", "r²SCAN+rVV10 single point with independent-particle optics (14 atoms, 54 k-points, 1 k-point for the optics, 40 empty bands): 66 s on 4 vCPUs (Intel Xeon).", "Together these used 22 vCPU-minutes."]}}